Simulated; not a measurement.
{"formula": "AgCd2GaS4", "space_group": "Pmn2_1", "property": "point defect", "of": {"defect": "Ag on Cd's site"}, "method": {"name": "r²SCAN supercell at one k-point, searched from several starting structures in PBEsol, corrected for its size, and set against HSE06's band edges", "program": "VASP 6.6.1, with our DFT code for the band edges and the permittivity, and pydefect 0.10.1 for the correction", "known_error": "This sort of defect wasn't checked systematically, but donors' levels deeper than 0.1 eV were 0.4 eV from measured ones on average, and anion vacancies' 0.6 eV; formation energies were 0.5 eV off for Schottky and Frenkel pairs, nearly all in halides, and a like calculation of neutral oxygen vacancies was 0.8 eV off."}, "notes": ["Charges from +3 to −3 were calculated, in a supercell of 48 atoms whose images lie 9.6 Å apart. There, at one mean-value k-point, away from Γ, VASP relaxed 20 defect structures with PBEsol, and then, with r²SCAN, the best at each charge that the defect held. A relaxation stops, often at its first step in the second functional, once it is predicted to gain under 4 meV more in the first or 8 meV in the second, and that gain is counted. One that runs out of steps may have up to 50 meV left. The size correction (after Kumagai and Oba) uses a static permittivity of 8.8 to 9.2 by axis.", "Where Ag has a partly filled d or f shell, its levels are less sure, since r²SCAN misplaces such a shell.", "The remaining notes are on the crystal's structure and ground state.", "r²SCAN puts Cu's and Ag's filled d levels too high, so such a compound's gap is typically 0.6 to 1.1 eV too narrow, and can close."], "caution": "Some of these results are doubtful; see the notes after them.", "values": {"host_band_gap_eV": 2.22, "stable_charges": [0, -1], "transition_levels": [{"charges": "0/-1", "above_valence_band_eV": 0.75, "below_conduction_band_eV": 1.48}], "formation_energy_with_fermi_level_at_valence_band_top_eV": {"+2": 1.32, "+1": 0.83, "0": 0.69, "-1": 1.43}, "formation_energy_with_fermi_level_in_mid_gap_eV": 0.32, "growth_for_these_energies": {"favours_the_defect": "most", "chemical_potentials_from_elements_at_0_K_eV": {"Ag": -0.17, "Cd": -1.59}, "in_equilibrium_with": ["solid AgGaS₂ from the Materials Project", "solid AgS₂ (structure by analogy)", "solid Ag₂S from the Materials Project"]}, "opposite_growth": {"chemical_potentials_from_elements_at_0_K_eV": {"Ag": 0.0, "Cd": -0.84}, "in_equilibrium_with": ["elemental Ag", "solid CdS from the Materials Project", "solid CdGa₂S₄ from the Materials Project"], "adds_to_formation_energy_eV": 0.58}, "unpaired_electrons": {"0": 1, "-1": 0}, "capture_of_a_carrier": {"charge_before": 0, "captures": "electron", "zero_phonon_line_eV": 1.48, "relaxation_energy_eV": 0.15, "mean_phonon_energy_meV": null, "huang_rhys_factor": null, "classical_barrier_to_nonradiative_capture_eV": null, "emission_peak_if_radiative_eV": 1.32, "emission_width_at_300_K_eV": 0.21}}, "structure": {"cell": {"a": 8.178, "b": 6.926, "c": 6.631}, "sites": [["Ag", "2a", 0, 0.1596, 0], ["Cd", "4b", 0.2472, 0.3239, 0.496], ["Ga", "2a", 0, 0.8228, 0.4998], ["S", "2a", 0, 0.1338, 0.6146], ["S", "2a", 0, 0.8201, 0.1557], ["S", "4b", 0.2324, 0.6749, 0.6125]], "relaxed_in": "r²SCAN", "starting_structure": "a measured one from the Crystallography Open Database"}, "ground_state": {"method": "r²SCAN", "program": "our DFT code", "energy_above_hull_meV_per_atom": 0, "magnetic_order": "none"}, "notes_on_the_results": {"notes": ["Aligned by the mean electrostatic potential, HSE06's valence-band top lies 0.45 eV below r²SCAN's, and its conduction-band bottom 0.21 eV above r²SCAN's, whose gap is 1.57 eV with the supercell's settings. Unless it is said below, a deep level stays put while those edges move, so its depth changes by that edge's shift.", "No positive state was found to be stable in the gap (though the crossing (+1/0) lies only 0.14 eV inside the valence band).", "At a charge of −1, it has 4 S at 2.54 Å, where Cd had 4 S at 2.53 to 2.55 Å. At a charge of 0, with one unpaired electron and 63% of the atoms' spin on three Ag and three S, it has 4 S at 2.49 to 2.52 Å, where Cd had 4 S at 2.53 to 2.55 Å.", "At a charge of 0 the defect can capture an electron from the conduction-band bottom, which frees 1.48 eV. The atoms then move, by 1.4 amu^½ Å in mass-weighted distance, and give 0.15 eV to phonons, so the emission peaks at 1.32 eV. Of that relaxation, 0.09 eV is the correction for the cell's size, mostly for the ions' polarisation beyond it. The motion and its forces are only those within the cell. They relax too little within the cell for the phonons' energy to be told from noise, but by a classical estimate the band is 0.21 eV wide at half its height at 300 K. As it came, that energy is 33 meV, for a Huang–Rhys factor of 4.6, which is only for information. The two states' parabolas cross 2.9 eV up, which is the classical barrier to capture without light. Any error in HSE06's gap passes into these energies. With so little relaxation the barrier can't be told from noise either. In our tests in GaN, this method's emission peaks were 0.15 to 0.9 eV too low.", "These numbers aren't settled, and are only for information. With the Fermi level at the valence-band top, the formation energy came out at 2.52 eV at a charge of +3.", "With the Fermi level less than 0.79 eV below the conduction-band bottom its energy is below zero, so it would form until it had pushed the Fermi level back.", "At a charge of +1, where it isn't stable, the last carriers may be the band's own, which only so small a cell holds near the defect. Only the nearest neighbours are listed, so longer bonds may be left out."]}, "run_times": {"this_property": ["Our DFT code, r²SCAN single point (16 atoms, 36 k-points): 11 s on 4 vCPUs (AMD EPYC).", "Our DFT code, HSE06 single point (16 atoms, 36 k-points): 1.9 min on 16 vCPUs (AMD EPYC).", "Our DFT code, r²SCAN single point with band energies (16 atoms, 54 k-points, bands at 4 k-points): 26 s on 4 vCPUs (AMD EPYC).", "Our DFT code, r²SCAN DFPT Γ-point phonons, permittivity and Born charges with their ground state (16 atoms, 48 k-points, 180-point k-mesh for the density and further k-points of its own for the field's response): 3.2 min on 16 vCPUs (AMD EPYC).", "pydefect, finite-size charge corrections, 31 runs: 2 to 3 s each on 4 vCPUs (AMD EPYC), summing to 73 s.", "Its runs, timed or not, include those on the perfect crystal, and any on an element, but not those behind its hull of competing phases."]}}